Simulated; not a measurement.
{"material": "Mg₀.₁₂₅Cd₀.₁₂₅Zn₀.₇₅O/Cd₀.₀₆₂₅Zn₀.₉₃₇₅O on In₀.₁₈₇₅Al₀.₈₁₂₅N(0001)", "family": "junctions of wurtzite nitrides and oxides", "design": {"substrate": "In0.1875Al0.8125N", "face": "0001", "first": "Mg0.125Cd0.125Zn0.75O", "second": "Cd0.0625Zn0.9375O"}, "junction": "Mg₀.₁₂₅Cd₀.₁₂₅Zn₀.₇₅O/Cd₀.₀₆₂₅Zn₀.₉₃₇₅O on In₀.₁₈₇₅Al₀.₈₁₂₅N(0001)", "substrate": "In0.1875Al0.8125N", "face": "0001", "method": "VASP. Each layer is strained to the substrate's lattice and relaxed in r²SCAN+rVV10. Its band edges are HSE06's, plus the shift that spin–orbit coupling gives the valence edge in r²SCAN. A superlattice of the two, relaxed in r²SCAN, lines them up. An alloy's conduction edge is the centre of its lowest unfolded valley.", "check_against_measurements": {"summary": "Against ten measured wurtzite junctions, all with GaN or ZnO as one side, changes in the barrier for holes were worse than predicting none. That comes from ScAlN on GaN, which missed a second-hand value (Jin et al., 2020, as quoted by Lonergan et al., 2026) by 0.79 eV. Our DFT code gives the same barrier within 0.01, and the cause is unchecked. Scandium was left out of these rules after that was seen. The other nine missed by 0.07 on average, where their measured barriers average only 0.11 and none is over 0.25, so they miss the bar too. Of four barriers for electrons, two came out at about half the measured value, and one at over twice it. Larger barriers are unchecked, and the gaps weren't scored.", "properties": {"barrier for electrons": {"bar": "missed, with only four measured junctions against the six needed, which were 0.18 eV off on barriers that average 0.33", "least_change_taken_as_resolved": "0.35 eV"}, "barrier for holes": {"bar": "missed, with an error in a change of 0.25 eV, or 0.09 without one junction with scandium, where predicting no change has 0.17 and the bar is half of that", "least_change_taken_as_resolved": "0.35 eV"}}, "failed": {"barrier for holes, counting one junction with scandium, which was then left out of the family": "an error in a change of 0.25 eV, against a bar of 0.09 and 0.17 for predicting no change"}}, "limits": "The atoms are at rest and the interfaces abrupt. Each layer is taken as coherent and uniform, whether or not it could be grown so. This method's gaps are mostly too small, by up to about 0.3 eV in cubic III–V compounds, 0.5 in cubic II–VI ones and 0.9 in ZnO, so it can close a narrow gap that is really open. On this polar face the layers' polarisation gives them fields. The barriers are the steps at the interfaces, without those. An alloy's small cell can split its top valence bands without any strain, which lifts its valence edge. The small cell also mixes the valleys, so the conduction edge can lie 0.3 eV above the cell's lowest level, and is then uncertain by about 0.1. The line-up is the mean over two cuts of the alloy's cell, of which the first is shown.", "definition": "A barrier is the step in energy that a carrier meets in passing from the first layer into the second, as the mean of the superlattice's two interfaces. For electrons it is the second layer's conduction edge less the first's, and for holes the first layer's valence edge less the second's.", "barriers_eV": {"HSE06": {"electrons": 0.002, "holes": -0.104}, "HSE06 with spin–orbit coupling": {"electrons": 0.002, "holes": -0.116}}, "alignment_as_calculated": "of type II, with electrons in the first layer and holes in the second, whose edges lie 2.26 eV apart, though its smaller barrier is near enough to zero for the method's error to change the type", "fields_along_0001_in_the_superlattices_layers_MV_per_cm": [-0.3, 1.3], "first_layer": {"material": "Mg0.125Cd0.125Zn0.75O", "cell": "one special quasirandom structure of 32 atoms", "unstrained_a_by_Vegards_law_A": 3.275, "mean_strain_in_plane_percent": -2.78, "strain_along_growth_axis_percent": 2.61, "mean_tensile_stress_in_plane_GPa": -5.8, "mean_bond_lengths_A": {"Cd–O": 2.147, "Mg–O": 1.945, "Zn–O": 1.962}, "band_gap_eV": {"HSE06": 2.384, "HSE06 with spin–orbit coupling": 2.38}, "HSE06_valleys_above_conduction_edge_eV": {"Γ": [0.0], "U": [4.61, 4.58, 4.63], "M": [5.17, 5.18, 5.18], "K": [6.1]}, "r2SCAN_splitting_of_top_two_valence_bands_by_strain_and_the_cells_low_symmetry_eV": 0.04, "structure_before_relaxing": {"cell_A": [[6.368, 0.0, 0.0], [-3.184, 5.515, 0.0], [0.0, 0.0, 10.758]], "symbols": ["Mg", "O", "Cd", "O", "Zn", "O", "Zn", "O", "Cd", "O", "Zn", "O", "Zn", "O", "Zn", "O", "Zn", "O", "Zn", "O", "Zn", "O", "Mg", "O", "Zn", "O", "Zn", "O", "Zn", "O", "Zn", "O"], "positions_A": [[-0.0, 1.838, 1.345], [-0.0, 1.838, 3.362], [1.592, 0.919, 4.034], [1.592, 0.919, 0.672], [-0.0, 1.838, 6.724], [-0.0, 1.838, 8.741], [1.592, 0.919, 9.414], [1.592, 0.919, 6.052], [-1.592, 4.596, 1.345], [-1.592, 4.596, 3.362], [-0.0, 3.677, 4.034], [-0.0, 3.677, 0.672], [-1.592, 4.596, 6.724], [-1.592, 4.596, 8.741], [-0.0, 3.677, 9.414], [-0.0, 3.677, 6.052], [3.184, 1.838, 1.345], [3.184, 1.838, 3.362], [4.776, 0.919, 4.034], [4.776, 0.919, 0.672], [3.184, 1.838, 6.724], [3.184, 1.838, 8.741], [4.776, 0.919, 9.414], [4.776, 0.919, 6.052], [1.592, 4.596, 1.345], [1.592, 4.596, 3.362], [3.184, 3.677, 4.034], [3.184, 3.677, 0.672], [1.592, 4.596, 6.724], [1.592, 4.596, 8.741], [3.184, 3.677, 9.414], [3.184, 3.677, 6.052]]}, "structure_after_relaxing": {"cell_A": [[6.368, 0.0, 0.0], [-3.184, 5.515, 0.0], [0.0, 0.0, 10.854]], "symbols": ["Mg", "O", "Cd", "O", "Zn", "O", "Zn", "O", "Cd", "O", "Zn", "O", "Zn", "O", "Zn", "O", "Zn", "O", "Zn", "O", "Zn", "O", "Mg", "O", "Zn", "O", "Zn", "O", "Zn", "O", "Zn", "O"], "positions_A": [[-0.001, 1.848, 1.291], [-0.091, 1.915, 3.241], [1.599, 1.038, 4.257], [1.584, 1.036, 0.544], [-0.051, 1.834, 6.885], [-0.042, 1.824, 8.829], [1.593, 0.918, 9.439], [1.591, 0.902, 6.391], [-1.592, 4.603, 1.442], [-1.591, 4.525, 3.577], [0.032, 3.653, 4.13], [0.107, 3.63, 0.566], [-1.592, 4.521, 6.839], [-1.593, 4.565, 8.809], [0.027, 3.673, 9.483], [0.012, 3.639, 6.101], [3.194, 1.838, 1.288], [3.289, 1.922, 3.248], [4.784, 0.946, 4.048], [4.792, 0.907, 0.63], [3.236, 1.835, 6.876], [3.221, 1.824, 8.82], [4.77, 0.888, 9.527], [4.778, 0.916, 6.033], [1.586, 4.603, 1.376], [1.588, 4.606, 3.366], [3.147, 3.668, 4.127], [3.068, 3.639, 0.554], [1.59, 4.596, 6.784], [1.587, 4.614, 8.741], [3.151, 3.67, 9.468], [3.17, 3.643, 6.099]]}}, "second_layer": {"material": "Cd0.0625Zn0.9375O", "cell": "one special quasirandom structure of 32 atoms", "unstrained_a_by_Vegards_law_A": 3.251, "mean_strain_in_plane_percent": -2.06, "strain_along_growth_axis_percent": 2.06, "mean_tensile_stress_in_plane_GPa": -4.4, "mean_bond_lengths_A": {"Cd–O": 2.146, "Zn–O": 1.961}, "band_gap_eV": {"HSE06": 2.282, "HSE06 with spin–orbit coupling": 2.266}, "HSE06_valleys_above_conduction_edge_eV": {"Γ": [0.0], "U": [4.77, 4.77, 4.77], "M": [5.36, 5.36, 5.36], "K": [6.44]}, "r2SCAN_splitting_of_top_two_valence_bands_by_strain_and_the_cells_low_symmetry_eV": 0.027, "structure_before_relaxing": {"cell_A": [[6.368, 0.0, 0.0], [-3.184, 5.515, 0.0], [0.0, 0.0, 10.638]], "symbols": ["Cd", "O", "Zn", "O", "Zn", "O", "Zn", "O", "Zn", "O", "Zn", "O", "Zn", "O", "Zn", "O", "Zn", "O", "Zn", "O", "Zn", "O", "Zn", "O", "Zn", "O", "Zn", "O", "Zn", "O", "Zn", "O"], "positions_A": [[-0.0, 1.838, 1.33], [-0.0, 1.838, 3.324], [1.592, 0.919, 3.989], [1.592, 0.919, 0.665], [-0.0, 1.838, 6.649], [-0.0, 1.838, 8.643], [1.592, 0.919, 9.308], [1.592, 0.919, 5.984], [-1.592, 4.596, 1.33], [-1.592, 4.596, 3.324], [-0.0, 3.677, 3.989], [-0.0, 3.677, 0.665], [-1.592, 4.596, 6.649], [-1.592, 4.596, 8.643], [-0.0, 3.677, 9.308], [-0.0, 3.677, 5.984], [3.184, 1.838, 1.33], [3.184, 1.838, 3.324], [4.776, 0.919, 3.989], [4.776, 0.919, 0.665], [3.184, 1.838, 6.649], [3.184, 1.838, 8.643], [4.776, 0.919, 9.308], [4.776, 0.919, 5.984], [1.592, 4.596, 1.33], [1.592, 4.596, 3.324], [3.184, 3.677, 3.989], [3.184, 3.677, 0.665], [1.592, 4.596, 6.649], [1.592, 4.596, 8.643], [3.184, 3.677, 9.308], [3.184, 3.677, 5.984]]}, "structure_after_relaxing": {"cell_A": [[6.368, 0.0, 0.0], [-3.184, 5.515, 0.0], [0.0, 0.0, 10.723]], "symbols": ["Cd", "O", "Zn", "O", "Zn", "O", "Zn", "O", "Zn", "O", "Zn", "O", "Zn", "O", "Zn", "O", "Zn", "O", "Zn", "O", "Zn", "O", "Zn", "O", "Zn", "O", "Zn", "O", "Zn", "O", "Zn", "O"], "positions_A": [[0.0, 1.838, 1.46], [-0.0, 1.838, 3.606], [1.633, 0.895, 4.096], [1.688, 0.864, 0.564], [-0.0, 1.838, 6.693], [0.0, 1.838, 8.669], [1.598, 0.916, 9.343], [1.608, 0.91, 6.052], [-1.585, 4.6, 1.338], [-1.585, 4.6, 3.316], [0.0, 3.724, 4.096], [-0.0, 3.788, 0.564], [-1.61, 4.585, 6.727], [-1.611, 4.585, 8.679], [-0.0, 3.683, 9.343], [0.0, 3.695, 6.052], [3.184, 1.83, 1.338], [3.184, 1.83, 3.316], [4.735, 0.895, 4.096], [4.68, 0.864, 0.564], [3.184, 1.859, 6.727], [3.184, 1.86, 8.679], [4.77, 0.916, 9.343], [4.76, 0.91, 6.052], [1.585, 4.6, 1.338], [1.585, 4.6, 3.316], [3.184, 3.677, 4.006], [3.184, 3.677, 0.668], [1.61, 4.585, 6.727], [1.611, 4.585, 8.679], [3.184, 3.677, 9.42], [3.184, 3.677, 5.973]]}}, "superlattice_before_relaxing": {"cell_A": [[6.368, 0.0, 0.0], [-3.184, 5.515, 0.0], [0.0, 0.0, 32.365]], "symbols": ["Mg", "O", "Cd", "O", "Zn", "O", "Zn", "O", "Cd", "O", "Zn", "O", "Zn", "O", "Zn", "O", "Zn", "O", "Zn", "O", "Zn", "O", "Mg", "O", "Zn", "O", "Zn", "O", "Zn", "O", "Zn", "O", "Mg", "O", "Cd", "O", "Cd", "O", "Zn", "O", "Zn", "O", "Zn", "O", "Zn", "O", "Zn", "O", "Cd", "O", "Zn", "O", "Zn", "O", "Zn", "O", "Zn", "O", "Zn", "O", "Zn", "O", "Zn", "O", "Zn", "O", "Zn", "O", "Zn", "O", "Zn", "O", "Zn", "O", "Zn", "O", "Zn", "O", "Zn", "O", "Cd", "O", "Zn", "O", "Zn", "O", "Zn", "O", "Zn", "O", "Zn", "O", "Zn", "O", "Zn", "O"], "positions_A": [[-0.001, 1.848, 1.291], [-0.091, 1.915, 3.241], [1.599, 1.038, 4.257], [1.584, 1.036, 0.544], [-0.051, 1.834, 6.885], [-0.042, 1.824, 8.829], [1.593, 0.918, 9.439], [1.591, 0.902, 6.391], [-1.592, 4.603, 1.442], [-1.591, 4.525, 3.577], [0.032, 3.653, 4.13], [0.107, 3.63, 0.566], [-1.592, 4.521, 6.839], [-1.593, 4.565, 8.809], [0.027, 3.673, 9.483], [0.012, 3.639, 6.101], [3.194, 1.838, 1.288], [3.289, 1.922, 3.248], [4.784, 0.946, 4.048], [4.792, 0.907, 0.63], [3.236, 1.835, 6.876], [3.221, 1.824, 8.82], [4.77, 0.888, 9.527], [4.778, 0.916, 6.033], [1.586, 4.603, 1.376], [1.588, 4.606, 3.366], [3.147, 3.668, 4.127], [3.068, 3.639, 0.554], [1.59, 4.596, 6.784], [1.587, 4.614, 8.741], [3.151, 3.67, 9.468], [3.17, 3.643, 6.099], [-0.001, 1.848, 12.145], [-0.091, 1.915, 14.095], [1.599, 1.038, 15.111], [1.584, 1.036, 11.398], [-1.592, 4.603, 12.296], [-1.591, 4.525, 14.431], [0.032, 3.653, 14.984], [0.107, 3.63, 11.42], [3.194, 1.838, 12.142], [3.289, 1.922, 14.102], [4.784, 0.946, 14.902], [4.792, 0.907, 11.484], [1.586, 4.603, 12.23], [1.588, 4.606, 14.219], [3.147, 3.668, 14.981], [3.068, 3.639, 11.408], [0.0, 1.838, 17.741], [-0.0, 1.838, 19.887], [1.633, 0.895, 20.377], [1.688, 0.864, 16.845], [-0.0, 1.838, 22.974], [0.0, 1.838, 24.95], [1.598, 0.916, 25.624], [1.608, 0.91, 22.333], [-1.585, 4.6, 17.619], [-1.585, 4.6, 19.597], [0.0, 3.724, 20.377], [-0.0, 3.788, 16.845], [-1.61, 4.585, 23.008], [-1.611, 4.585, 24.959], [-0.0, 3.683, 25.624], [0.0, 3.695, 22.333], [3.184, 1.83, 17.619], [3.184, 1.83, 19.597], [4.735, 0.895, 20.377], [4.68, 0.864, 16.845], [3.184, 1.859, 23.008], [3.184, 1.86, 24.959], [4.77, 0.916, 25.624], [4.76, 0.91, 22.333], [1.585, 4.6, 17.619], [1.585, 4.6, 19.597], [3.184, 3.677, 20.287], [3.184, 3.677, 16.949], [1.61, 4.585, 23.008], [1.611, 4.585, 24.959], [3.184, 3.677, 25.701], [3.184, 3.677, 22.254], [0.0, 1.838, 28.464], [-0.0, 1.838, 30.61], [1.633, 0.895, 31.1], [1.688, 0.864, 27.568], [-1.585, 4.6, 28.342], [-1.585, 4.6, 30.32], [0.0, 3.724, 31.1], [-0.0, 3.788, 27.568], [3.184, 1.83, 28.342], [3.184, 1.83, 30.32], [4.735, 0.895, 31.1], [4.68, 0.864, 27.568], [1.585, 4.6, 28.342], [1.585, 4.6, 30.32], [3.184, 3.677, 31.009], [3.184, 3.677, 27.672]]}, "superlattice_after_relaxing": {"cell_A": [[6.368, 0.0, 0.0], [-3.184, 5.515, 0.0], [0.0, 0.0, 32.365]], "symbols": ["Mg", "O", "Cd", "O", "Zn", "O", "Zn", "O", "Cd", "O", "Zn", "O", "Zn", "O", "Zn", "O", "Zn", "O", "Zn", "O", "Zn", "O", "Mg", "O", "Zn", "O", "Zn", "O", "Zn", "O", "Zn", "O", "Mg", "O", "Cd", "O", "Cd", "O", "Zn", "O", "Zn", "O", "Zn", "O", "Zn", "O", "Zn", "O", "Cd", "O", "Zn", "O", "Zn", "O", "Zn", "O", "Zn", "O", "Zn", "O", "Zn", "O", "Zn", "O", "Zn", "O", "Zn", "O", "Zn", "O", "Zn", "O", "Zn", "O", "Zn", "O", "Zn", "O", "Zn", "O", "Cd", "O", "Zn", "O", "Zn", "O", "Zn", "O", "Zn", "O", "Zn", "O", "Zn", "O", "Zn", "O"], "positions_A": [[0.004, 1.872, 1.274], [-0.092, 1.944, 3.225], [1.591, 1.077, 4.25], [1.612, 1.037, 0.641], [-0.05, 1.832, 6.878], [-0.053, 1.818, 8.818], [1.586, 0.919, 9.425], [1.589, 0.904, 6.382], [-1.614, 4.595, 1.509], [-1.588, 4.548, 3.638], [0.044, 3.671, 4.136], [0.099, 3.671, 0.622], [-1.584, 4.526, 6.83], [-1.603, 4.569, 8.795], [0.014, 3.672, 9.45], [0.017, 3.637, 6.104], [3.206, 1.874, 1.34], [3.303, 1.955, 3.287], [4.801, 0.965, 4.046], [4.783, 0.918, 0.691], [3.237, 1.825, 6.86], [3.214, 1.817, 8.802], [4.759, 0.889, 9.503], [4.783, 0.916, 6.028], [1.599, 4.607, 1.398], [1.603, 4.62, 3.384], [3.149, 3.69, 4.172], [3.076, 3.65, 0.546], [1.587, 4.602, 6.782], [1.574, 4.621, 8.731], [3.14, 3.668, 9.43], [3.169, 3.644, 6.128], [-0.014, 1.859, 12.102], [-0.117, 1.928, 14.044], [1.572, 1.046, 15.044], [1.566, 1.039, 11.378], [-1.615, 4.597, 12.249], [-1.629, 4.529, 14.383], [0.013, 3.68, 14.902], [0.091, 3.635, 11.385], [3.181, 1.841, 12.096], [3.261, 1.942, 14.049], [4.751, 0.941, 14.802], [4.784, 0.915, 11.451], [1.578, 4.604, 12.175], [1.587, 4.598, 14.153], [3.127, 3.669, 14.963], [3.053, 3.637, 11.362], [-0.119, 1.832, 17.819], [0.023, 1.822, 19.945], [1.666, 0.866, 20.365], [1.664, 0.858, 17.163], [0.025, 1.828, 22.982], [0.009, 1.835, 24.952], [1.603, 0.913, 25.628], [1.625, 0.898, 22.325], [-1.589, 4.521, 17.651], [-1.561, 4.554, 19.63], [0.033, 3.714, 20.41], [0.013, 3.746, 16.85], [-1.596, 4.582, 23.015], [-1.605, 4.584, 24.96], [0.002, 3.678, 25.626], [0.018, 3.688, 22.355], [3.228, 1.83, 17.698], [3.234, 1.823, 19.657], [4.764, 0.869, 20.433], [4.648, 0.846, 16.763], [3.191, 1.848, 23.015], [3.186, 1.857, 24.959], [4.775, 0.916, 25.616], [4.777, 0.896, 22.371], [1.58, 4.598, 17.612], [1.603, 4.596, 19.591], [3.192, 3.673, 20.315], [3.164, 3.645, 16.944], [1.627, 4.57, 23.033], [1.616, 4.579, 24.973], [3.193, 3.672, 25.7], [3.196, 3.669, 22.272], [-0.006, 1.832, 28.456], [-0.008, 1.837, 30.596], [1.645, 0.913, 31.067], [1.688, 0.863, 27.566], [-1.584, 4.599, 28.338], [-1.58, 4.609, 30.312], [0.021, 3.735, 31.056], [-0.003, 3.783, 27.564], [3.188, 1.829, 28.33], [3.202, 1.831, 30.297], [4.734, 0.885, 31.099], [4.679, 0.864, 27.55], [1.587, 4.601, 28.315], [1.594, 4.615, 30.279], [3.18, 3.681, 30.97], [3.189, 3.675, 27.663]]}, "run_times": ["r²SCAN+rVV10 relaxation of a strained layer in VASP, 2 runs (32 atoms): 1,616 to 2,805 s each on 16 vCPUs (AMD EPYC).", "r²SCAN and HSE06 levels of a strained layer in VASP, 2 runs (32 atoms): 2,351 to 3,426 s each on 16 vCPUs (AMD EPYC).", "r²SCAN levels of a strained layer, without and with spin–orbit coupling, in VASP, 2 runs (32 atoms): 802 to 1,394 s each on 16 vCPUs (AMD EPYC).", "r²SCAN relaxation of the superlattice in VASP, 4 runs (96 atoms): 1,294 to 5,642 s each on 60 vCPUs (AMD EPYC)."]}